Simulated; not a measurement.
{"formula": "NiRh5", "space_group": "Pmmm", "property": "orbital make-up of the electronic states", "method": {"name": "r²SCAN, with Löwdin's projections of the states", "program": "our DFT code", "known_error": "In our tests on 61 crystals, our DFT code and VASP agreed within 0.05 eV on a centre and 1 point on a share nine times in ten, but another choice of orbitals often changes a share by 10 to 60% of itself, and typically moves a centre by 0.1 eV, or by 0.3 for an early metal's d and 0.7 for a metal's p."}, "notes": ["Our DFT code projects the states on free atoms' orbitals, made orthogonal by Löwdin's method, and our own script averages over energy, so counts and shares are approximate.", "A shell's centre is the mean energy of the middle 80% of its filled states, over all its element's atoms, and its marks are the means around their 10% and 90% points. Its count includes its share of the bonds, so a formally empty shell has one too.", "Energies are from the Fermi level, and states are counted down to −12 eV. A shell may have gaps between its marks, so its centre is a mean and needn't be a level. Weight in a distant band can pull a mark far out, and the centre too.", "Densities of states are of both spins, and are converged to about 5%, except beside narrow peaks and in dips. Those at the Fermi level are averaged over about 0.1 eV, so beside a steep edge they take in its tail.", "The rest of the states lies in shells that aren't named, such as most elements' outer s, or in no orbital, as between the atoms. Most metals' empty p shells aren't projected on, so their neighbours' counts and shares take in part of that weight.", "The remaining notes are on the crystal's structure and ground state.", "r²SCAN can give a metal moments that are too large, or that the real one lacks, and can choose the wrong order."], "structure": {"cell": {"a": 2.672, "b": 3.757, "c": 7.953}, "sites": [["Ni", "1a", 0, 0, 0], ["Rh", "1h", 0.5, 0.5, 0.5], ["Rh", "2q", 0, 0, 0.3276], ["Rh", "2t", 0.5, 0.5, 0.1606]], "relaxed_in": "r²SCAN", "starting_structure": "a calculated one from the Alexandria database"}, "values": {"filled_shells": {"Ni 3d": {"electrons_per_atom": 8.7, "centre_eV": -2.19, "lower_mark_eV": -4.3, "upper_mark_eV": -0.7}, "Rh 4d": {"electrons_per_atom": 8.2, "centre_eV": -3.13, "lower_mark_eV": -5.5, "upper_mark_eV": -0.7}}, "states_at_the_fermi_level_per_eV_per_atom": 1.24, "mean_states_per_eV_per_atom_in_ranges_from_the_fermi_level": {"−1.5 to 0 eV": 1.39, "−0.3 to 0 eV": 1.22, "0 to 0.3 eV": 1.38, "0 to 1.5 eV": 0.98}, "shares_at_the_fermi_level_percent": {"Rh 4d": 82, "Ni 3d": 13, "the rest": 4}, "states_at_the_fermi_level_per_eV_per_atom_of_its_element": {"Ni 3d": 0.98, "Rh 4d": 1.22}}, "ground_state": {"method": "r²SCAN", "program": "our DFT code", "energy_above_hull_meV_per_atom": 25, "magnetic_order": "antiferromagnetic"}, "notes_on_the_results": {"notes": ["Within 1.5 eV of the Fermi level the density of states, per eV and atom and averaged over about 0.1 eV, is highest (1.65) at −1.45 eV. Within 1.5 eV of the Fermi level it is lowest (0.24) at +1.45 eV."]}, "run_times": {"this_property": ["Our DFT code, r²SCAN single point with density of states (12 atoms, 390 k-points, 2,160-point k-mesh for the density of states, spin-polarised): 84 s on 16 vCPUs (Intel Xeon)."]}}